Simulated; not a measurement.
{"formula": "As8Te3", "space_group": "R-3m", "property": "relaxed structure and formation energy", "method": {"name": "r²SCAN+rVV10", "program": "dft", "known_error": "On layered crystals in our tests, it missed measured formation enthalpies by 0.08 eV per atom and volumes by 1.9% on average. Its competing phases and elements may have used one too. Put on one zero, their energies agreed within 0.13 meV per atom in nine of ten, but about one magnetic run in fifty ended in another state."}, "notes": ["The values with spin–orbit coupling rest on a further run, with no atom moved. All the others leave it out.", "The hull is built from a list of measured and predicted phases of these elements, in the same method. Most of those were relaxed by a learned potential and then loosely by DFT, which in a few left the potential's cell as it was.", "The states at the Fermi level are averaged over about 0.1 eV.", "A label such as As1 counts that element's sites, in the structure's order.", "The formation energy is relative to grey As and trigonal Te.", "Our list of phases has no other structure of this formula, so none was compared."], "structure": {"cell": {"a": 3.888, "c": 61.646}, "sites": [["As", "6c", 0, 0, 0.1015], ["As", "6c", 0, 0, 0.1766], ["As", "6c", 0, 0, 0.3644], ["As", "6c", 0, 0, 0.455], ["Te", "3a", 0, 0, 0], ["Te", "6c", 0, 0, 0.2756]], "relaxed_in": "r²SCAN+rVV10", "before_relaxation": {"source": "a calculated one from the Alexandria database", "space_group": "R-3m", "cell": {"a": 3.944, "c": 61.208}, "sites": [["As", "6c", 0, 0, 0.1007], ["As", "6c", 0, 0, 0.1769], ["As", "6c", 0, 0, 0.3648], ["As", "6c", 0, 0, 0.4547], ["Te", "3a", 0, 0, 0], ["Te", "6c", 0, 0, 0.2749]]}}, "values": {"formation_energy_eV_per_atom": 0.043, "energy_above_hull_meV_per_atom": 46, "cohesive_energy_eV_per_atom": 2.87, "band_gap_eV": 0.0, "states_at_fermi_level_per_eV_per_atom": 0.08, "unenhanced_sommerfeld_coefficient_mJ_per_K2_per_mol_of_atoms": 0.18, "density_g_per_cm3": 6.06, "volume_Å3_per_atom": 24.45, "magnetic_order": "none", "formation_energy_with_spin_orbit_eV_per_atom": 0.044, "band_gap_with_spin_orbit_eV": 0.0, "states_at_fermi_level_with_spin_orbit_per_eV_per_atom": 0.07, "dimensions_of_bonding": 2, "is_polar": false, "nearest_neighbours_Å": {"As–As": 2.56, "As–Te": 2.78}, "neighbours": {"As1": "3 As at 2.57 Å", "As2": "3 As at 2.56 Å", "As3": "6 Te (3 at 2.78 and 3 at 2.95 Å)", "As4": "3 As at 2.57 Å", "Te1": "6 As at 2.95 Å", "Te2": "3 As at 2.78 Å"}, "lowest_mixture_of_other_formulas": [{"formula": "As", "share_of_atoms": 0.545}, {"formula": "As2Te3", "space_group": "C2/m", "share_of_atoms": 0.455, "formation_energy_eV_per_atom": -0.007, "structure_is_from": "the Materials Project"}], "energy_above_that_mixture_meV_per_atom": 46}, "notes_on_the_results": {"notes": ["DFT reaches this structure both by itself and after a learned potential has taken the relaxation's first steps. No distortion of lower symmetry was looked for, except any that an order of spins or orbitals brings, so the crystal may be unstable against one.", "The strongest bonds, judged by their lengths, form layers, and the shortest contact between those is As–As at 3.11 Å.", "No moments survive from a start with parallel spins.", "It has no gap, as the valence and conduction bands overlap, by at least 0.38 eV.", "With spin–orbit coupling it has no gap, as the valence and conduction bands overlap by at least 0.32 eV. Without it there is none, as they overlap by at least 0.38 eV. The two overlaps come from different k-points, so a change in them needn't all be the coupling's."]}, "run_times": {"relaxation_and_ground_state": ["The learned potential PET-MAD, first guess at the structure, which DFT may not use (11 atoms): 11 s on 4 vCPUs (Intel Xeon).", "r²SCAN+rVV10 single point, 3 runs (11 atoms, spin-polarised): from 7 s (49 k-points) to 17 s (169 k-points, light settings) on 4 vCPUs, summing to 36 s.", "r²SCAN+rVV10 single point (11 atoms, 169 k-points, light settings): 3 s on one H100 GPU.", "r²SCAN+rVV10 relaxation, 6 runs (11 atoms): from 10 s (64 k-points, 7 steps) to 48 s (196 k-points, 9 steps) on 4 vCPUs, summing to 3.0 min.", "r²SCAN+rVV10 single point with band energies, 3 runs (11 atoms, 200 k-points): from 9 s (bands at 8 k-points) to 16 s (bands at 104 k-points) on 4 vCPUs (AMD EPYC 9R45), summing to 35 s.", "r²SCAN+rVV10 single point with band energies (11 atoms, 200 k-points, bands at 267 k-points): 27 s on 16 vCPUs (AMD EPYC).", "r²SCAN+rVV10 single point with density of states (11 atoms, 100 k-points, 800-point k-mesh for the density of states): 20 s on 4 vCPUs (Intel Xeon 6975P-C).", "r²SCAN+rVV10+SOC single point with density of states (11 atoms, 100 k-points, 800-point k-mesh for the density of states): 3 s on one H100 GPU.", "r²SCAN+rVV10+SOC single point with band energies (11 atoms, 100 k-points, bands at 10 k-points): 27 s on 4 vCPUs (Intel Xeon 6975P-C).", "Together these used 28 vCPU-minutes and 6 s of an H100."]}}